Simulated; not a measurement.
{"formula": "Mg4CdS5", "space_group": "I-4m2", "property": "dielectric response", "method": {"name": "r²SCAN perturbation theory, at 0 K", "program": "dft", "known_error": "In our tests against measurements, in r²SCAN, electronic permittivities of main-group and closed-shell compounds were typically 4% too high (65 crystals), and static ones under 20 were 4% off (85, mostly measured at room temperature)."}, "notes": ["The indices and the reflectance, at normal incidence, hold well below the gap and above the vibrations, and the polarisability is by Clausius and Mossotti's relation. A single permittivity is a mean over directions, and the single index and the reflectance follow from the mean electronic permittivity. The principal indices are listed lowest first, and the birefringence is their spread.", "Tensors have x along a and y in the plane of a and b, and a Born tensor is that of the atom at its site's listed position, with a row for each direction of the field. An element's sites are numbered in the structure's order.", "The listed frequencies are harmonic, at Γ and transverse, with each degenerate set given once. Stability away from Γ wasn't calculated.", "The static permittivity is for a cell that keeps its shape, so it leaves out any part from a piezoelectric strain.", "The remaining notes are on the crystal's structure and ground state.", "The gap in r²SCAN is typically 20 to 30% too narrow, by our tests."], "structure": {"cell": {"a": 4.037, "c": 28.479}, "sites": [["Mg", "4e", 0, 0, 0.2009], ["Mg", "4e", 0, 0, 0.3974], ["Cd", "2a", 0, 0, 0], ["S", "2c", 0, 0.5, 0.25], ["S", "4f", 0, 0.5, 0.054], ["S", "4f", 0, 0.5, 0.6518]], "relaxed_in": "r²SCAN", "starting_structure": "a calculated one, made by putting other elements into a structure from the Materials Project or the Crystallography Open Database and relaxing it with the learned potential PET-OMat"}, "values": {"static_permittivity": 6.74, "electronic_permittivity": 4.05, "ionic_permittivity": 2.69, "refractive_index": 2.01, "principal_refractive_indices": [2.008, 2.015, 2.015], "birefringence": 0.007, "reflectance_below_the_gap": 0.113, "electronic_polarisability_Å3_per_formula_unit": 27.9, "static_permittivity_tensor": [[6.77, 0, 0], [0, 6.77, 0], [0, 0, 6.69]], "electronic_permittivity_tensor": [[4.06, 0, 0], [0, 4.06, 0], [0, 0, 4.03]], "born_charges_e": [{"site": "Mg1", "mean": 1.94, "tensor": [[1.91, 0, 0], [0, 1.9, 0], [0, 0, 2.01]]}, {"site": "Mg2", "mean": 1.9, "tensor": [[1.84, 0, 0], [0, 1.91, 0], [0, 0, 1.94]]}, {"site": "Cd", "mean": 2.02, "tensor": [[2.13, 0, 0], [0, 2.13, 0], [0, 0, 1.8]]}, {"site": "S1", "mean": -1.94, "tensor": [[-1.91, 0, 0], [0, -1.91, 0], [0, 0, -2.01]]}, {"site": "S2", "mean": -1.93, "tensor": [[-1.85, 0, 0], [0, -2.09, 0], [0, 0, -1.85]]}, {"site": "S3", "mean": -1.95, "tensor": [[-1.92, 0, 0], [0, -1.93, 0], [0, 0, -2.0]]}], "infrared_active_frequencies_cm-1": [56, 81, 106, 108, 127, 217, 251, 286, 330, 331, 333, 338, 341, 393], "permittivity_that_each_adds": [0.07, 0.0, 0.02, 0.02, 0.0, 0.07, 0.43, 0.2, 0.06, 0.0, 0.77, 0.59, 0.44, 0.02], "other_optical_frequencies_cm-1": [140, 261, 362, 409], "highest_polar_longitudinal_frequency_cm-1": 422}, "ground_state": {"method": "r²SCAN", "program": "dft", "energy_above_hull_meV_per_atom": 27, "magnetic_order": "none"}, "notes_on_the_results": {"notes": ["Of the 2.69 that the ions add to the mean permittivity, 0.77 comes from the vibration at 333 cm⁻¹ (kinetic energy 55% Mg and 45% S), 0.59 from that at 338 cm⁻¹ (59% Mg and 40% S) and 0.44 from that at 341 cm⁻¹ (55% Mg and 45% S). The lowest vibration that adds 0.1 or more is at 251 cm⁻¹ (85% S and 14% Cd), and adds 0.43. The polar vibrations' mean frequency, weighted by what each adds and taken over inverse squares, is 301 cm⁻¹. That leaves out those under 108 cm⁻¹, which together add only 0.09.", "The lowest optical vibration's kinetic energy is 51% Cd, 30% S and 19% Mg, and the highest one's 59% Mg and 41% S.", "The remaining notes are on the crystal's structure and ground state.", "Another structure of this formula, one from Alexandria in space group P3m1, lies 6 meV per atom below the crystal."]}, "run_times": {"this_property": ["r²SCAN DFPT Γ-point phonons, permittivity and Born charges with their ground state (10 atoms, 49 k-points, further k-points of its own for the field's response): 24 s on 16 vCPUs (AMD EPYC)."]}}